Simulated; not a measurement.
{"formula": "Li2UGeSe4", "space_group": "P2/m", "property": "magnetic ground state among collinear orders", "method": {"name": "r²SCAN", "program": "dft", "known_error": "On compounds of Ce, Yb and the actinides in our tests, it told rightly whether a magnet has a net moment or is an antiferromagnet in 29 of 41, and gave moments to 30 of 43 that have no magnetic order. Its competing phases and elements may have used any of our builds. Put on one zero, their energies agreed within 0.13 meV per atom in nine of ten, but about one magnetic run in fifty ended in another state."}, "notes": ["The moments are spins alone, and a site's is that within a sphere whose radius is about 0.4 of its atom's shortest bond.", "A label such as Se1 counts that element's sites, in the structure's order.", "The values with spin–orbit coupling rest on a further run, with no atom moved and the spins started along c. All the others leave it out. A small change in an actinide's spin doesn't show that the coupling matters little.", "A partly filled 5f shell has several states in r²SCAN, and a calculation can end in one that is up to 0.1 eV per atom above the lowest, with another gap and another ranking of the magnetic orders.", "The moments on uranium are the spins alone, without the orbital moment, which opposes the spin and is usually as large or larger. The real moments on uranium, and their order, may be quite different, or they may vanish.", "r²SCAN puts the filled 5f levels of uranium too high and the empty ones too low, so the real gap may be much wider than r²SCAN's."], "caution": "Some of these results are doubtful; see the notes after them.", "values": {"magnetic_order": "antiferromagnetic", "kind_of_order_is_decided_in_this_method": true, "net_moment_μB_per_formula_unit": 0.0, "site_moments_μB": {"U": [2.0, -2.0], "Se1": [0.04, -0.04], "Se2": [0.05, -0.05]}, "with_spin_orbit": {"sizes_of_spin_moments_μB": {"U": 1.88}}, "without_it_on_the_same_k_points": {"sizes_of_spin_moments_μB": {"U": 2.0}}, "list_of_orders": [{"order": "the ground state's order (spins opposed in none of the U–U pairs at 4.09 Å, none at 6.77 Å and all at 7.05 Å)", "energy_meV_per_magnetic_atom": -1.1}, {"order": "spins opposed in none of the U–U pairs at 4.09 Å, all at 6.77 Å and all at 7.05 Å", "energy_meV_per_magnetic_atom": -1.0}, {"order": "spins opposed in none of the U–U pairs at 4.09 Å, all at 6.77 Å and none at 7.05 Å", "energy_meV_per_magnetic_atom": -0.2}, {"order": "parallel spins", "energy_meV_per_magnetic_atom": 0}, {"order": "spins opposed in all of the U–U pairs at 4.09 Å, all at 6.77 Å and none at 7.05 Å", "energy_meV_per_magnetic_atom": 13.7}]}, "structure": {"cell": {"a": 6.768, "b": 4.087, "c": 7.05, "beta": 109.75}, "sites": [["Li", "1a", 0, 0, 0], ["Li", "1f", 0, 0.5, 0.5], ["U", "1e", 0.5, 0.5, 0], ["Ge", "1g", 0.5, 0, 0.5], ["Se", "2m", 0.2483, 0, 0.7469], ["Se", "2n", 0.2555, 0.5, 0.2478]], "relaxed_in": "r²SCAN", "starting_structure": "a calculated one from the Alexandria database"}, "ground_state": {"method": "r²SCAN", "program": "dft", "energy_above_hull_meV_per_atom": 41}, "notes_on_the_results": {"notes": ["By their coarse meshes of k-points, the list's energies can be several meV off.", "Spins are parallel out to 6.77 Å, and opposed in all of the U–U pairs at 7.05 Å and in none at 7.91 Å. The spins form alternating (001) layers, 6.6 Å apart.", "This is the lowest state found from ten collinear starts. The list's distances and energies, per U, are from rougher runs with fewer k-points, on the structure relaxed from parallel spins. With the full k-points, and relaxed only where that promised a gain, this state lies 1.1 meV per U below parallel spins. Relaxing this order promised next to no gain, so its structure is the one to which the parallel start relaxed. The list leaves out further states, from +6.8 up."]}}